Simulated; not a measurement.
{"formula": "WFePt2", "space_group": "Pmmm", "property": "plasma frequency and Fermi velocity", "method": {"name": "r²SCAN", "program": "The DFT code and BoltzTraP2 26.3.1", "known_error": "In our tests on 28 metals, its plasma frequencies missed the measured ones by 13% in the median and were mostly too high, most of all in the magnets Fe and FeSn, at 1.7 and 2.6 times the measured."}, "notes": ["BoltzTraP2 interpolated the bands from 315 irreducible k-points. The sums over the Fermi surface are at 300 K, without spin–orbit coupling. The plasma frequency is Drude's, unscreened. All electrons are taken to have one mean free path λ, which isn't calculated. Correlations that make electrons heavier are left out.", "These are the figures of the magnetic order that is given, and can change much with that order.", "The remaining notes are on the crystal's structure and ground state.", "r²SCAN puts the magnetic metals Cr, Fe and Co too low in energy beside many of their compounds, so one that has been made can seem unstable, most of all where that element is among its competing phases.", "r²SCAN can give a metal moments that are too large, or that the real one lacks, and can choose the wrong order."], "values": {"plasma_frequency_eV": 4.46, "rms_fermi_velocity_1e5_m_per_s": 4.51, "resistivity_times_mean_free_path_1e-16_ohm_m2": 12.2, "lowest_plasma_frequency_eV": 2.87, "highest_plasma_frequency_eV": 5.61, "resistivity_times_mean_free_path_along_best_axis_1e-16_ohm_m2": 8.74, "resistivity_times_mean_free_path_along_worst_axis_1e-16_ohm_m2": 27.1}, "structure": {"cell": {"a": 2.736, "b": 3.949, "c": 5.399}, "sites": [["W", "1a", 0, 0, 0], ["Fe", "1c", 0, 0, 0.5], ["Pt", "2t", 0.5, 0.5, 0.251]], "relaxed_in": "r²SCAN", "starting_structure": "a calculated one from the Alexandria database"}, "ground_state": {"method": "r²SCAN", "program": "dft", "energy_above_hull_meV_per_atom": 60, "magnetic_order": "antiferromagnetic"}, "notes_on_the_results": {"notes": ["The plasma frequency is 5.61 eV along a, 4.48 along b and 2.87 along c, with a root mean square of 4.46. On their own k-mesh, these sums have 0.55 states per eV and atom at the Fermi level.", "The resistivity times λ is 8.74 × 10⁻¹⁶ Ω m² along a, 10.6 along b and 27.1 along c, with a harmonic mean of 12.2."]}, "run_times": {"this_property": ["r²SCAN single point with band energies, 3 runs (8 atoms, 702 k-points, spin-polarised): from 29 s (bands at 315 k-points) to 48 s (bands at 118 k-points) on 16 vCPUs (Intel Xeon), summing to 1.9 min.", "BoltzTraP2, band interpolation and Boltzmann transport, 2 runs (8 atoms, 20 bands): 9 s (118 irreducible k-points) and 10 s (315 irreducible k-points) on 4 vCPUs (Intel Xeon).", "Together these used 32 vCPU-minutes."]}}